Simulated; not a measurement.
{"what": "Modifying a surface, as before an etch: added HF, on bare AlN(10-10)", "coverage": "3 HF molecules in the cell, which is 3.2 per nm², or 1/2 for each (1×1) cell of the unreconstructed face", "series": "The coverage changes, through 1, 2, 3, 4, 6 and 9 in the cell.", "method": "Plane-wave PAW DFT in our DFT code, with a smooth cutoff centred on 570 eV, a Γ-centred 2×2 mesh, a dipole correction, and Gaussian smearing of 0.02 eV, extrapolated to zero. Slabs and gases were relaxed in r²SCAN+rVV10. RPBE, rev-vdW-DF2 and HSE06 are single points on the r²SCAN+rVV10 structures and lattice, and of those only rev-vdW-DF2 has dispersion. The cell keeps the untreated lattice, so a modified layer can be strained. Energies have no zero-point, thermal or spin–orbit terms, and none is a barrier. Each slab's energy had a search for lower electronic states, spin-polarised ones included (a lighter one in HSE06). Each gas is the lowest of a few shapes, in each functional's own lowest spin, which needn't be the measured ground state.", "starting_surface": "Al₄₈N₄₈, over 92.6 Å². The slab was cut from the bulk crystal, with 4 bilayers and a bare, relaxed back. The lowest 2 are held.", "search": "Basin hopping with short anneals, on the learned potentials PET-MAD-XS and PET-MAD-S (1.6), which have no spin, tried 8,900 structures, with the added atoms on the surface, in its bonds and beneath it. The lowest structures on like materials and with other added elements were also tried here, first on a learned potential. The surface's own atoms could move, but none was added or lost. A structure didn't count if a molecule had come off (but for a hydride that hydrogen bonds hold), if two like added atoms had bonded, if one lay among the held atoms, or if it stood over 6 Å above the starting top. DFT calculated 16 of them and relaxed 4, with PET-MAD-S choosing the optimiser's steps. The lowest in this cell needn't be the real surface's form, nor one that it can reach.", "known_errors": "This surface's values haven't been checked against measurements. On elemental metals, r²SCAN+rVV10 overbound 14 measured adatoms by a mean 12% of their bonds (0.41 eV), and RPBE erred by 5%. Against nine measured enthalpies of reactions among main-group gases, the bare electronic energies were off by a mean 2% (0.16 eV) in r²SCAN+rVV10, 8% in RPBE, 5% in rev-vdW-DF2 and 2% in HSE06. Against four of tungsten's fluorides, which also lack spin–orbit coupling, r²SCAN+rVV10 overbound by a mean 7% (0.9 eV). Removal energies haven't been checked against measurements, and aren't etch rates. They can jump by several eV between coverages, with how well the hole heals. Of about 1,600 whose remaining atoms another calculation also reached, a fifth were over 10% lower with the rest in its lowest known form. RPBE's removal energies can be far below the others'. In one test each on Si, TiN and HfO₂, relaxing the slabs in RPBE at its own volume raised them by 1, 5 and 19% (up to 0.65 eV), which closed under a fifth of that difference. A second search, twice as hard and from another seed, ended over 0.05 eV a cell above or below the first in 3 of 78 plain overlayers, and in 33 of 76 rebuilt layers. Those 33 differed by a median 3% of the mean reaction energy (0.04 eV), and four by over 10%. On the same structures and one k-point, VASP differed from our DFT code by a mean 0.7% in both 173 reaction energies (0.01 eV) and 100 removal energies (0.03 eV).", "lowest_structure_in_r²SCAN+rVV10": "The added atoms lie on the surface, and break none of its back bonds. Still whole: 0 of the 3 HF.", "reaction_energies_eV (negative is downhill)": [{"reaction": "HF(g) → HF(surface, split or whole)", "mean_from_the_starting_surface": {"r²SCAN+rVV10": -3.76, "RPBE": -3.2, "rev-vdW-DF2": -3.5, "HSE06": -3.54}, "methods_on_its_sign": "they agree", "mean_from_2_to_3_in_the_cell": {"r²SCAN+rVV10": -3.45, "RPBE": -2.9, "rev-vdW-DF2": -3.2, "HSE06": -3.22}}], "taking_off_an_atom": {"about": "The energy to take one atom of the surface into the gas, alone or with ligands from within 5 Å. PET-MAD-S ranked up to 12 unlike atoms that have enough within that reach, mostly with only their own and the nearest others, and DFT relaxed what the easiest of those left behind. That had no further search, so each value is an upper bound on its reaction's energy in this cell. A lone atom was taken from a modified site. Bonds and moves are net changes, since a like atom can drop into the hole. Only these products were tried.", "from_this_surface": [{"leaves_as": "AlF₃(g)", "its_unpaired_electrons_in_r²SCAN+rVV10": 0, "energy_eV": {"r²SCAN+rVV10": 7.6, "RPBE": 6.03, "rev-vdW-DF2": 6.96, "HSE06": 7.05}, "methods_on_the_sign": "they agree", "bonds_cut": {"Al–N": 3, "Al–F": 2}, "net_bonds_gained_by_the_rest": {"Al–N": 1}, "its_ligands": "It had 1 of its 3 ligands, and took 2 from other atoms.", "atoms_tried": 3, "largest_move_of_the_rest_Å": 0.86}, {"leaves_as": "NH₃(g)", "its_unpaired_electrons_in_r²SCAN+rVV10": 0, "energy_eV": {"r²SCAN+rVV10": 6.42, "RPBE": 5.12, "rev-vdW-DF2": 5.96, "HSE06": 6.05}, "methods_on_the_sign": "they agree", "bonds_cut": {"Al–N": 3, "N–H": 2}, "net_bonds_gained_by_the_rest": {"Al–N": 1}, "its_ligands": "It had 1 of its 3 ligands, and took 2 from other atoms.", "atoms_tried": 3, "largest_move_of_the_rest_Å": 0.91, "with_the_rest_in_its_lowest_known_form": {"about": "Another calculation reached a lower structure of the remaining atoms, as the surface with N replaced by 3 F (1 in the cell). Getting there from this one may take several hops, which weren't calculated.", "energy_eV": {"r²SCAN+rVV10": 4.22, "RPBE": 3.37, "rev-vdW-DF2": 3.97, "HSE06": 3.97}}}]}, "the_modified_layer": {"about": "All in r²SCAN+rVV10, as means over each group. For the surface's own atoms, two numbers are the values before and after the modification. Bonds are judged by distance. A back bond joins two of the starting surface's atoms, other than H and terminal groups, and counts as broken once it's 25% longer or another atom has gone into it. ICOHP (more negative for a stronger covalent bond, and not a bond energy) and the bond order ICOBI come from our DFT code's own, still provisional projection, and compare only between bonds of the same elements. Bader's charges are left out where their basins are in doubt. Löwdin's depend on the projection, and show only trends.", "added_atoms": [{"atoms": "3 F, bonded to 1 Al", "height_over_those_Å": 1.59, "Bader_charge_e": -0.89, "Löwdin_charge_e": -0.54, "F–Al": {"length_Å": 1.669, "ICOHP_eV": -7.64, "ICOBI": 0.62}}, {"atoms": "3 H, bonded to 1 N", "height_over_those_Å": 0.97, "Bader_charge_e": 0.4, "Löwdin_charge_e": 0.33, "H–N": {"length_Å": 1.024, "ICOHP_eV": -8.61, "ICOBI": 0.84}}], "lowest_and_highest_added_atom_over_the_starting_top_Å": [0.97, 1.71], "mean_distance_to_the_nearest_like_added_atom_Å": {"H": 3.75, "F": 3.9}, "the_surface's_atoms": [{"atoms": "3 Al, bonded to 1 F of the added atoms", "rise_Å": 0.26, "Bader_charge_e": [2.43, 2.54], "change_of_Löwdin_charge_e": 0.11, "back_bonds_an_atom": {"before": 3.0, "kept": 3.0}, "kept_back_bonds": {"to": "N", "length_Å": [1.81, 1.886], "ICOHP_eV": [-6.41, -5.41], "ICOBI": [0.776, 0.573]}}, {"atoms": "3 N, bonded to 1 H of the added atoms", "rise_Å": 0.0, "Bader_charge_e": [-2.42, -2.07], "change_of_Löwdin_charge_e": 0.08, "back_bonds_an_atom": {"before": 3.0, "kept": 3.0}, "kept_back_bonds": {"to": "Al", "length_Å": [1.804, 1.888], "ICOHP_eV": [-6.81, -5.52], "ICOBI": [0.797, 0.578]}}], "broken_back_bonds_in_the_cell": 0}, "levels_eV": {"about": "The edges are the highest filled and lowest empty levels on the mesh, from the vacuum over the top face. The whole slab's are often states of its untreated back, so the upper half's take only levels with a third or more of their weight above about the starting slab's middle, and can jump by 1 eV or more as a level crosses that share. They are a thin slab's, which may be surface states, and aren't the bulk's ionisation energy or electron affinity.", "edges": {"r²SCAN+rVV10": {"before": {"whole_slab": [-5.83, -2.68], "upper_half": [-5.83, -2.68]}, "after": {"whole_slab": [-6.98, -3.81], "upper_half": [-6.98, -3.23]}}, "HSE06": {"before": {"whole_slab": [-6.3, -2.43], "upper_half": [-6.3, -2.43]}, "after": {"whole_slab": [-7.54, -3.65], "upper_half": [-7.54, -3.03]}}}, "rise_of_the_vacuum_level_over_the_held_atoms'_potential": {"r²SCAN+rVV10": 1.24, "RPBE": 1.24, "rev-vdW-DF2": 1.17, "HSE06": 1.34}}, "other_structures": {"others_that_r²SCAN+rVV10_relaxed_to_within_0.01_to_0.2_eV_a_cell": 2, "some_with_other_sites_or_bonds (which needn't be the next lowest)": [{"r²SCAN+rVV10_energy_above_this_one_eV_a_cell": 0.9, "added_atoms": "3 F bonded to 1 Al; 3 H bonded to 1 N. Broken bonds of the surface's own: 12. New ones: 12."}]}, "structure": {"about": "Relaxed in r²SCAN+rVV10, in Cartesian Å, and without its 48 deepest atoms.", "cell": [[10.556, 0.0, 0.0], [-4.685, 8.773, 0.0], [0.0, 0.0, 28.0]], "added": ["F -1.88 7.07 12.57", "F 5.82 5.29 12.49", "F 8.33 0.98 12.48", "H 1.55 0.42 11.85", "H 4.61 7.80 11.83", "H 6.97 3.43 11.82"], "others": ["Al -2.12 7.28 10.94", "Al 5.67 5.84 10.91", "Al 8.02 1.47 10.91", "N 4.79 7.51 10.86", "N 1.65 0.19 10.86", "N 7.13 3.13 10.86", "N 4.40 1.66 10.86", "N 2.06 6.05 10.84", "N -0.70 4.59 10.81", "Al 5.22 0.10 10.68", "Al 2.89 4.51 10.67", "Al 0.11 3.06 10.63", "Al 0.40 5.86 10.09", "Al 2.78 1.47 10.05", "Al 5.44 2.91 10.05", "Al 3.09 7.30 10.04", "Al -2.33 4.43 10.04", "N 1.85 3.11 10.03", "N 7.31 6.08 10.03", "N 6.94 0.22 10.02", "N -0.50 7.52 10.01", "Al 10.55 0.01 10.01", "N 9.66 1.66 10.00", "N 4.59 4.60 10.00", "N -4.41 8.26 8.23", "Al -3.51 6.58 8.23", "N 3.00 0.94 8.22", "N 5.76 2.42 8.22", "N 3.42 6.81 8.22", "N 8.47 3.87 8.21", "N 0.67 5.34 8.21", "Al -0.79 8.04 8.20", "Al 6.65 0.75 8.20", "Al 4.31 5.14 8.19", "Al 9.36 2.21 8.19", "Al 1.56 3.68 8.18", "Al -0.98 5.13 7.34", "Al 4.11 2.19 7.34", "Al 1.76 6.59 7.34", "Al 1.36 0.74 7.34", "Al 6.83 3.67 7.33", "Al 4.50 8.05 7.33", "N 0.46 2.41 7.33", "N 0.86 8.27 7.33", "N 3.21 3.87 7.32", "N -1.88 6.80 7.32", "N 5.95 5.35 7.32", "N 8.29 0.95 7.32"]}, "beyond_DFT": {"method": "The RPA is exact exchange and the random-phase approximation's correlation on PBEsol's orbitals, in our DFT code, as single points without spin on the r²SCAN+rVV10 structures, and rSE adds renormalised single excitations. The slabs have one shifted k-point, or 2×2 where that needed a large correction, and 10 Å or more of vacuum, and the response a cutoff of 200 eV, with our DFT code's own corrections for the mesh and that cutoff. A 2×2 mesh moved three such energies by at most 2%, and six with large corrections by 1 to 22% (about 0.02 eV at most). 400 eV moved three on Si(100) by about 1%. These values haven't been checked against measurements.", "k_mesh": "1×1", "reaction": "HF(g) → HF(surface, split or whole)", "mean_from_the_starting_surface_eV": {"RPA": -3.57, "RPA+rSE": -3.63}}, "run_times": ["r²SCAN+rVV10 relaxation of the starting surface in our DFT code, with other functionals' single points (96 atoms): 544 s on 16 vCPUs (Intel Xeon).", "r²SCAN+rVV10 relaxations of a gas in our DFT code, with other functionals' single points, 3 runs (2 to 4 atoms): 56 to 1,851 s each on 8 vCPUs (AMD EPYC).", "relaxations with the treatment undone, on the learned potential PET-MAD-S (1.6): 29 s on 16 vCPUs (Intel Xeon).", "HSE06 single points in our DFT code, from r²SCAN+rVV10's states, 2 runs (96 to 102 atoms): 525 to 1,143 s each on 32 vCPUs (AMD EPYC 9755, Intel Xeon).", "basin hopping on the learned potentials PET-MAD-XS and PET-MAD-S (1.6), 2 runs (102 atoms): 1,213 to 1,630 s each on 16 vCPUs (AMD EPYC).", "r²SCAN+rVV10 relaxations of a coverage's candidates in our DFT code, with other functionals' single points (102 atoms): 2,603 s on 16 vCPUs (Intel Xeon).", "relaxations with a learned potential, and not DFT, 2 runs (102 atoms): 1 to 2 s each on one shared H100.", "r²SCAN+rVV10 relaxations of the surfaces that products leave behind, in our DFT code, with other functionals' single points (98 atoms): 652 s on 16 vCPUs (Intel Xeon).", "the RPA on PBEsol's orbitals, in our DFT code, 2 runs (96 to 102 atoms): 27 to 30 s each on one H100.", "the RPA on PBEsol's orbitals, in our DFT code (2 atoms): 10 s on one H200."]}